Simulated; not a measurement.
{"formula": "CsNpVI6", "space_group": "P312", "property": "band gap", "method": {"name": "HSE06, without phonons or spin–orbit coupling", "program": "dft", "known_error": "We have no test on such magnets, and in our tests on four magnetic dioxides of actinides HSE06 missed the measured gap by 0.3 eV on average."}, "notes": ["The least direct gap is taken within one spin.", "Excitations within a partly filled d shell can absorb light far below this gap.", "HSE06 with spin–orbit coupling isn't set up here for magnets.", "Spin–orbit coupling, which is left out, splits a partly filled f shell, and may change this gap markedly.", "The remaining notes are on the crystal's structure and ground state.", "A partly filled 5f shell has several states in r²SCAN, and a calculation can end in one that is up to 0.1 eV per atom above the lowest, with another gap and another ranking of the magnetic orders.", "The ground state's moments on neptunium are the spins alone, without the orbital moments that spin–orbit coupling brings. The real moments on neptunium, and their order, may be quite different, or they may vanish.", "r²SCAN puts the filled 5f levels of neptunium too high and the empty ones too low, so the real gap may be much wider than r²SCAN's, as it was by 1.5 to 2 eV in our tests of three dioxides.", "r²SCAN+U+rVV10 can choose the wrong magnetic order, or give one to a crystal that really has none."], "caution": "Some of these results are doubtful; see the notes after them.", "structure": {"cell": {"a": 7.665, "c": 8.576}, "sites": [["Cs", "1a", 0, 0, 0], ["Np", "1d", "1/3", "2/3", 0.5], ["V", "1f", "2/3", "1/3", 0.5], ["I", "6l", 0.3696, 0.0238, 0.6983]], "relaxed_in": "r²SCAN+U+rVV10 (U = 1 eV on V)", "starting_structure": "a calculated one from the Alexandria database"}, "values": {"band_gap_eV": 3.51, "gap_type": "indirect", "valence_top_at": "Γ", "conduction_bottom_at": "M", "least_direct_gap_eV": 3.62, "least_direct_gap_at": "Γ", "band_gap_with_spin_orbit_eV": null, "sizes_of_the_largest_moments_within_atomic_spheres_μB": {"Np": 3.85, "V": 2.7}}, "ground_state": {"method": "r²SCAN+U+rVV10", "program": "dft", "energy_above_hull_meV_per_atom": 70, "band_gap_eV": 1.85, "magnetic_order": "ferrimagnetic"}, "notes_on_the_results": {"notes": ["Both edges belong to the majority spin.", "HSE06's state is the lower of two that were found with the d or f orbitals filled differently, by 107 meV per atom.", "The remaining notes are on the crystal's structure and ground state.", "A further run with spin–orbit coupling ended with markedly other moments than the ground state's, which may or may not be the coupling's doing."]}, "run_times": {"this_property": ["HSE06 single point with band energies (9 atoms, 3×3×3 k-mesh, bands at 5 k-points, spin-polarised): 7.1 min on 16 vCPUs (Intel Xeon).", "HSE06 single point with band energies (9 atoms, 3×3×3 k-mesh, bands at 5 k-points, spin-polarised): 5.0 min on 32 vCPUs (Intel Xeon).", "PBEsol+U single point, 6 runs (9 atoms, 2×2×2 k-mesh, spin-polarised): 31 s to 4.0 min each on 4 vCPUs (Intel Xeon), summing to 13 min.", "PBEsol+U search for the lowest filling of the orbitals (9 atoms, 2×2×2 k-mesh, spin-polarised, light settings): 3.0 min on 4 vCPUs (Intel Xeon).", "Together these used 5.6 vCPU-hours."]}}